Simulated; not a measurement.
{"formula": "Y2MoO3(SeO3)3", "space_group": "P-1", "property": "point defect", "of": {"defect": "C on O's site", "site": ["O", "2i", 0.0816, 0.6001, 0.3816]}, "method": {"name": "HSE06 supercell at one k-point, with the atoms held where r²SCAN left them after a search in PBEsol, and corrected for its size", "program": "VASP 6.6.1, with our DFT code for the band gap and the permittivities, our DFT code for the search for higher spins, and pydefect 0.10.1 for the correction"}, "notes": ["In such a compound of Mo, HSE06's gap may be too wide as well as too narrow, and the levels' depths err with it.", "The remaining notes are on the crystal's structure and ground state.", "In a wide-gap oxide of Ti, V, Nb, Ta, Mo or W, the gap in r²SCAN is typically 0 to 15% below the measured edge of absorption, by our tests."], "caution": "Some of these results are doubtful; see the notes after them.", "structure": {"cell": {"a": 6.513, "b": 7.086, "c": 10.783, "alpha": 84.84, "beta": 73.19, "gamma": 86.46}, "sites": [["Y", "2i", 0.2027, 0.1825, 0.1686], ["Y", "2i", 0.2676, 0.3608, 0.4909], ["Mo", "2i", 0.2782, 0.1077, 0.7946], ["Se", "2i", 0.2026, 0.6604, 0.2167], ["Se", "2i", 0.2123, 0.8599, 0.5064], ["Se", "2i", 0.3424, 0.6368, 0.8578], ["O", "2i", 0.0402, 0.1916, 0.393], ["O", "2i", 0.0593, 0.8723, 0.1959], ["O", "2i", 0.0816, 0.6001, 0.3816], ["O", "2i", 0.1, 0.4996, 0.149], ["O", "2i", 0.1775, 0.8287, 0.8208], ["O", "2i", 0.2133, 0.1665, 0.9549], ["O", "2i", 0.2817, 0.0381, 0.5831], ["O", "2i", 0.3062, 0.3255, 0.7011], ["O", "2i", 0.3585, 0.662, 0.5403], ["O", "2i", 0.4269, 0.3453, 0.2706], ["O", "2i", 0.4499, 0.7282, 0.9617], ["O", "2i", 0.4533, 0.9752, 0.2323]], "relaxed_in": "r²SCAN", "starting_structure": "a measured one from the Crystallography Open Database"}, "values": {"host_band_gap_eV": 4.18, "stable_charges": null, "transition_levels": [{"charges": "+4/+2", "above_valence_band_eV": null, "below_conduction_band_eV": null}, {"charges": "+2/+1", "above_valence_band_eV": 2.45, "below_conduction_band_eV": 1.73}, {"charges": "+1/-2", "above_valence_band_eV": null, "below_conduction_band_eV": null}]}, "ground_state": {"method": "r²SCAN", "program": "our DFT code", "energy_above_hull_meV_per_atom": 0, "magnetic_order": "none"}, "notes_on_the_results": {"notes": ["Charges from +4 to −2 were calculated, in a supercell of 108 atoms whose images lie 9.9 Å apart. There, at one mean-value k-point, away from Γ, VASP relaxed 26 defect structures with PBEsol, and then, with r²SCAN, the best at each charge that the defect held. A relaxation stops, often at its first step in the second functional, once it is predicted to gain under 4 meV more in the first or 8 meV in the second, and that gain is counted. One that runs out of steps may have up to 50 meV left. The size correction (after Kumagai and Oba) uses a static permittivity of 9.2 to 13.0 by axis. Of three sites it is on the one that is lowest at a charge of −2, by 1.09 and 1.80 eV in PBEsol. Its other charges were started only there, and on another site its levels may differ. Of the twelve sites that O has, only three were calculated.", "VASP then ran HSE06 on eight of the defect's structures and on the perfect cell, with the atoms held. Those are the states that were stable in r²SCAN or might become so, and the hybrid hasn't tested any other charge. The valence-band top is the perfect cell's highest level, moved by r²SCAN's step from its k-point to the true top, and the gap of 4.2 eV is HSE06's by our DFT code.", "As the Fermi level rises through the gap, the defect's charge seems to go from +4 to +2, then +1, then −2. (+2/+1) lies 2.45 eV above the valence-band top and 1.73 eV below the conduction-band bottom. (+1/−2) isn't settled: at a charge of 0, a further electron may well be held like the one before it, but this method can't show by how much. Whatever that state's energy, the charges +1 and −1 cross 3.32 eV above the valence-band top and 0.86 eV below the conduction-band bottom, so the donor level is at least that deep. The charge of −2 may not be stable at all, since the state at a charge of 0 may lie lower.", "At a charge of −2, it has 2 Se at 1.80 to 1.88 Å and 2 Y at 2.41 to 2.50 Å, where O had 1 Se at 1.75 Å and 2 Y at 2.31 to 2.44 Å. At a charge of +1, with one unpaired electron and 85% of the atoms' spin on one Mo, it has 3 O at 1.30 to 1.54 Å and 1 Se at 1.94 Å, where O had 1 Se at 1.75 Å and 2 Y at 2.31 to 2.44 Å (of which 2 Y are now 2.93 to 3.48 Å away), and lies 1.6 Å off the site, and one O atom has moved 1.7 Å towards the defect's site. At a charge of +2, it has 3 O at 1.29 to 1.51 Å, where O had 1 Se at 1.75 Å and 2 Y at 2.31 to 2.44 Å (of which 2 Y are now 2.90 to 3.48 Å away and 1 Se is now 1.96 Å away), and lies 1.6 Å off the site, and one O atom has moved 1.7 Å towards the defect's site. At a charge of +4, it has 3 O at 1.25 to 1.35 Å, where O had 1 Se at 1.75 Å and 2 Y at 2.31 to 2.44 Å (of which 2 Y are now 2.87 to 3.65 Å away and 1 Se is now 2.82 Å away), and lies 1.7 Å off the site, and one O atom has moved 1.9 Å towards the defect's site.", "Where a closed shell's last filled and first empty orbitals lay close in energy and were at least partly localised, our DFT code relaxed it in r²SCAN both without spin and as a triplet. For the charge of +4, where they lay 0.93 eV apart, the triplet lies 0.34 eV higher than the closed shell. Our DFT code then ran HSE06 on both spins, each held at its own structure in r²SCAN. In HSE06 the triplet at +4 is 0.14 eV higher than the closed shell. That is too near for HSE06 to settle the spin. No state with opposed spins and no net moment was sought.", "At a charge of +4, HSE06 leaves a force of 1.3 eV/Å, net of any in the perfect cell, on an atom, so that state might gain up to some tenths of an eV by relaxing. With self-interaction taken out, the study in r²SCAN traps an electron 1.74 eV from the conduction-band bottom, at a charge of +1. Methods can differ by half an eV or more on such a carrier, even on one structure.", "These further numbers aren't settled. By HSE06's own states, at +4, +3, +2, +1, 0, −1 and −2, (+1/−2) lies 1.17 eV below the conduction-band bottom, and (+1/0) lies 0.08 eV inside the conduction band.", "No charge more positive than +4 was calculated, though it may reach one, so a level may be missing. Only the nearest neighbours are listed, so longer bonds may be left out.", "At one or more charges, the potentials at the distant atoms, on which the correction for the supercell's size is aligned, disagree among themselves. So that correction is unusually uncertain there, and the values that it's likeliest to spoil aren't given."], "on_the_method": {"known_error": "Only two deep acceptors' levels were checked, which were 0.06 and 0.13 eV deeper than measured."}}, "run_times": {"this_property": ["Our DFT code, r²SCAN single point (36 atoms, 24 k-points): 10 s on 16 vCPUs (AMD EPYC).", "Our DFT code, HSE06 single point with band energies (36 atoms, 12 k-points, bands at 3 k-points): 4.8 min on 16 vCPUs (AMD EPYC).", "Our DFT code, r²SCAN single point with band energies (36 atoms, 48 k-points, bands at 4 k-points): 17 s on 16 vCPUs (AMD EPYC).", "Our DFT code, r²SCAN DFPT Γ-point phonons, permittivity and Born charges with their ground state (36 atoms, 24 k-points, further k-points of its own for the field's response): 2.1 min on 16 vCPUs (AMD EPYC).", "pydefect, finite-size charge corrections, 41 runs: 2 to 4 s each on 4 vCPUs, summing to 2.0 min.", "Our DFT code, r²SCAN relaxation of a supercell's atoms, to compare its spins, 2 runs (108 atoms, 1 k-point): 6.0 min (4 steps) and 29 min (spin-polarised, 6 steps) on 4 vCPUs (Intel Xeon).", "Our DFT code, HSE06 single point of a supercell, to compare its spins, 2 runs (108 atoms, 1 k-point): 13 min and 24 min (spin-polarised) on 4 vCPUs (Intel Xeon).", "Its runs, timed or not, include those on the perfect crystal, and the semilocal search for the defect's structures."]}}